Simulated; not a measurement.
{"formula": "Y3Fe7Co2", "space_group": "R-3m", "property": "orbital make-up of the electronic states", "method": {"name": "r²SCAN, with Löwdin's projections of the states", "program": "our DFT code", "known_error": "In our tests on 61 crystals, our DFT code and VASP agreed within 0.05 eV on a centre and 1 point on a share nine times in ten, but another choice of orbitals often changes a share by 10 to 60% of itself, and typically moves a centre by 0.1 eV, or by 0.3 for an early metal's d and 0.7 for a metal's p."}, "notes": ["Our DFT code projects the states on free atoms' orbitals, made orthogonal by Löwdin's method, and our own script averages over energy, so counts and shares are approximate.", "A shell's centre is the mean energy of the middle 80% of its filled states, over all its element's atoms, and its marks are the means around their 10% and 90% points. Its count includes its share of the bonds, so a formally empty shell has one too.", "Energies are from the Fermi level, and states are counted down to −12 eV, or −17 for Y 4d. A shell may have gaps between its marks, so its centre is a mean and needn't be a level. Weight in a distant band can pull a mark far out, and the centre too.", "Densities of states are of both spins, and are converged to about 5%, except beside narrow peaks and in dips. Those at the Fermi level are averaged over about 0.1 eV, so beside a steep edge they take in its tail.", "The rest of the states lies in shells that aren't named, such as most elements' outer s, or in no orbital, as between the atoms. Most metals' empty p shells aren't projected on, so their neighbours' counts and shares take in part of that weight.", "The d shell of Y is wide enough to take in part of the neighbours' states, so its weight in the filled states and at the Fermi level can be too high.", "The remaining notes are on the crystal's structure and ground state.", "r²SCAN puts the magnetic metals Cr, Fe and Co too low in energy beside many of their compounds, so one that has been made can seem unstable, most of all where that element is among its competing phases.", "r²SCAN can give a metal moments that are too large, or that the real one lacks, and can choose the wrong order."], "structure": {"cell": {"a": 5.171, "c": 24.262}, "sites": [["Y", "3a", 0, 0, 0], ["Y", "6c", 0, 0, 0.1423], ["Fe", "3b", 0, 0, 0.5], ["Fe", "18h", 0.1658, 0.8342, 0.4132], ["Co", "6c", 0, 0, 0.3326]], "relaxed_in": "r²SCAN", "starting_structure": "a calculated one from the Alexandria database"}, "values": {"filled_shells": {"Y 4d": {"electrons_per_atom": 2.3, "centre_eV": -2.04, "lower_mark_eV": -4.4, "upper_mark_eV": -0.5}, "Fe 3d": {"electrons_per_atom": 6.7, "centre_eV": -2.44, "lower_mark_eV": -4.1, "upper_mark_eV": -0.7}, "Co 3d": {"electrons_per_atom": 7.8, "centre_eV": -2.65, "lower_mark_eV": -4.3, "upper_mark_eV": -1.2}}, "states_at_the_fermi_level_per_eV_per_atom": 0.55, "mean_states_per_eV_per_atom_in_ranges_from_the_fermi_level": {"−1.5 to 0 eV": 1.13, "−0.3 to 0 eV": 0.59, "0 to 0.3 eV": 0.51, "0 to 1.5 eV": 0.82}, "shares_at_the_fermi_level_percent": {"Fe 3d": 52, "Y 4d": 18, "Co 3d": 10, "the rest": 20}, "states_at_the_fermi_level_per_eV_per_atom_of_its_element": {"Y 4d": 0.38, "Fe 3d": 0.49, "Co 3d": 0.34}}, "ground_state": {"method": "r²SCAN", "program": "our DFT code", "energy_above_hull_meV_per_atom": 54, "magnetic_order": "ferrimagnetic"}, "notes_on_the_results": {"notes": ["Within 1.5 eV of the Fermi level the density of states, per eV and atom and averaged over about 0.1 eV, is highest (1.63) at −0.65 eV. Within 1.5 eV of the Fermi level it is lowest (0.50) at +0.15 eV."]}, "run_times": {"this_property": ["Our DFT code, r²SCAN single point with density of states (12 atoms, 8×8×8 k-mesh, 15×15×15 k-mesh for the density of states, spin-polarised): 92 s on 16 vCPUs (AMD EPYC)."]}}